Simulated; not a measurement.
{"formula": "LaPb3", "space_group": "Pm-3m", "property": "phonon-limited electrical resistivity", "method": {"name": "Harmonic phonons and their coupling to the electrons by linear response in r²SCAN, without spin–orbit coupling, and then the Boltzmann equation, whose result our own script scales to the converged plasma energy", "program": "dft", "known_error": "In our tests it gave 0.35 to 1.6 times the measured resistivities of 37 compounds, and typically 0.85 times."}, "notes": ["The mesh of phonons stands for a supercell 15 Å wide. The electrons' smearing of 0.4 eV, with which the phonons were calculated, can hide a weak charge-density wave. For the sums over the Fermi surface, the phonons and their coupling were interpolated onto a much denser mesh.", "The wire is a square one along an edge of the cubic cell, whose walls scatter every electron diffusely. Wires in other directions may differ: in our two tests on cubic metals, they gave up to 7% more in NiAl, and about twice as much in ReO₃.", "Spin–orbit coupling is left out, which may matter with Pb.", "In our tests on 20 superconductors, λ in r²SCAN was typically 1.5 times the value inferred from experiment."], "caution": "Some of these results are doubtful; see the notes after them.", "values": {"resistivity_300K_microohm_cm": 24, "resistivity_rise_300K_percent_per_K": 0.34, "resistivity_77K_microohm_cm": 5.6, "resistivity_of_8nm_wire_along_best_of_three_axes_300K_microohm_cm": 38, "current_weighted_mean_free_path_300K_nm": 4.9, "drude_lifetime_300K_fs": 4.6, "electronic_thermal_conductivity_by_wiedemann_franz_300K_W_per_m_K": 31, "plasma_energy_eV": 6.6, "root_mean_square_fermi_speed_1e6_m_per_s": 0.86, "states_of_both_spins_at_fermi_level_per_eV_per_atom": 0.68, "electron_phonon_coupling_lambda": 0.88, "transport_electron_phonon_coupling": 0.89, "phonon_energy_below_which_half_of_the_transport_coupling_lies_meV": 6.7, "phonon_energy_below_which_half_of_the_resistivity_at_77K_lies_meV": 6.5}, "structure": {"cell": {"a": 4.948}, "sites": [["La", "1a", 0, 0, 0], ["Pb", "3c", 0, 0.5, 0.5]], "relaxed_in": "r²SCAN", "starting_structure": "a measured one from the Crystallography Open Database"}, "ground_state": {"method": "r²SCAN", "program": "dft", "energy_above_hull_meV_per_atom": 0, "magnetic_order": "none"}, "notes_on_the_results": {"notes": ["A separate calculation in PBEsol, with spin–orbit coupling, gave 42 μΩ cm at 300 K, so either value may be well off.", "In μΩ cm, the resistivity is 1207 times the transport coupling, λ_tr, over the square of the plasma energy in eV, times 0.99 for how fully 300 K excites the phonons, and times 0.99 for the rest: the current favours the states that scatter least, and the bands change within kT of the Fermi level. The rise with temperature and the value at 77 K are by Ziman's formula, which at 77 K lay 10 to 80% above the full Boltzmann equation in our tests.", "The mean free path isn't scaled to the converged plasma energy, and its convergence with the mesh for the Fermi surface wasn't checked. With an eighth of the points on the mesh for the Fermi surface, the resistivity comes out 1% lower, and the wire's differs by under 1%. The full mesh's density of states is within 3% of the converged one. The phonons' own mesh wasn't refined. The phonons were calculated directly at none of the wavevectors that would double the primitive cell, so an instability there could be missed.", "The remaining notes are on the crystal's structure and ground state.", "Spin–orbit coupling takes the ground state's density of states at the Fermi level from 0.74 to 0.94 per eV per atom. So large a change may come from a sharp peak, and is then unreliable."]}, "run_times": {"this_property": ["r²SCAN single point (4 atoms, 5×5×5 k-mesh): 3 s on 4 vCPUs (Intel Xeon).", "r²SCAN relaxation, 2 runs (4 atoms, 3 steps): 6 s (500 k-points) and 8 s (2,048 k-points) on 4 vCPUs (Intel Xeon).", "r²SCAN DFPT electron–phonon coupling with its ground state, Boltzmann resistivity and Eliashberg equations (4 atoms, 9×9×9 k-mesh, 3×3×3 q-mesh, 20×20×20 fine k- and q-mesh): 6.8 min on 16 vCPUs (Intel Xeon).", "Together these used 1.8 vCPU-hours."]}}